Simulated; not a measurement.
{"formula": "ZrFe4Ir", "space_group": "F-43m", "property": "optical response and colour of a metal", "method": {"name": "r²SCAN", "program": "dft", "known_error": "In our tests on 21 metals, its reflectance near 633 nm missed the measured one by 4 percentage points in the median, but by 19 to 28 in copper, TiN and AuAl₂, and in an earlier test by 38 in VN."}, "notes": ["The spectrum is that of independent particles, without local fields or spin–orbit coupling. The free electrons' damping isn't calculated, but taken as 0.1 eV. The transitions between bands are smeared by 0.1 eV, and their lifetimes, which would smooth peaks and dips, are left out.", "A reflectance is a flat surface's at normal incidence, and the colour is that of its mirror reflection in daylight. They and ε are means over polarisations. The film is free-standing and has that mean ε, and the sunlight is AM1.5G. The sphere is far smaller than the wavelength, and a value for a range is a mean over photon energy.", "These are the figures of the magnetic order that is given, and can change much with that order. The plasma energy and colour can be far off if the moments are false.", "The lowest plasmon is taken as the first energy at which ε₁ rises through zero with an ε₂ under 2, or under 5 if that zero is sharp. The strongest peak of energy loss can lie far higher. Over 8 eV ε₁ often grazes zero, so the plasmon can be many eV wide, and another zero could have counted. Its energy hasn't been tested against measurement.", "The remaining notes are on the crystal's structure and ground state.", "r²SCAN puts the magnetic metals Cr, Fe and Co too low in energy beside many of their compounds, so one that has been made can seem unstable, most of all where that element is among its competing phases.", "The magnetic orders were compared without spin–orbit coupling, which is strong on Ir, and can change which is lowest.", "r²SCAN can give a metal moments that are too large, or that the real one lacks, and can choose the wrong order."], "structure": {"cell": {"a": 6.899}, "sites": [["Zr", "4a", 0, 0, 0], ["Fe", "16e", 0.6245, 0.6245, 0.6245], ["Ir", "4c", 0.25, 0.25, 0.25]], "relaxed_in": "r²SCAN", "starting_structure": "a calculated one from the Alexandria database"}, "values": {"unscreened_plasma_energy_of_free_electrons_eV": 3.28, "lowest_plasmon_eV": 10.03, "interband_onset_eV": null, "reflectance_percent": {"450 nm": 54, "550 nm": 58, "633 nm": 61, "650 nm": 62}, "permittivity_at_633_nm": {"ε1": -4.0, "ε2": 27}, "interband_ε2": {"0.5 eV": 52, "0.75 eV": 54, "1 eV": 50, "1.25 eV": 34, "1.5 eV": 39, "2 eV": 26, "3 eV": 18, "5 eV": 11}, "plasmonic_quality_−ε1/ε2_at_633_nm": 0.15, "colour_CIELAB": {"L*": 81, "a*": 1, "b*": 4, "C*": 4}, "sunlight_absorbed_by_an_opaque_piece_percent": 40, "daylight_through_a_10_nm_film_percent": 19, "absorption_of_a_small_sphere_in_water_um2_per_um3": {"400 to 700 nm": 13, "700 to 1350 nm": 3.5}, "mean_interband_ε2_from_800_to_2500_nm": 45}, "ground_state": {"method": "r²SCAN", "program": "dft", "energy_above_hull_meV_per_atom": 93, "magnetic_order": "ferromagnetic"}, "notes_on_the_results": {"notes": ["The mean ε₁ first rises through zero at 0.47 eV, but with an ε₂ of 64 that is too damped to count as a plasmon. The lowest zero that is sharp, or has little loss, is the plasmon at 10.03 eV.", "The mean ε₂ of the transitions between bands is already over 1 at 0.3 eV, the lowest energy that is looked at, so no onset is given. A clear window, in which it stays under 1 just above the plasmon, is looked for only where the plasmon lies under 5 eV.", "The absorption of a small sphere of it in water has no strong, clear peak between 0.5 and 5 eV, but rises to 48 μm² per μm³ by 5 eV. The sphere's plasmon needs ε₁ near −3.5 and a small ε₂."]}, "run_times": {"this_property": ["r²SCAN single point with independent-particle optics (6 atoms, 10×10×10 k-mesh, 110 bands, k·p interpolation between the k-points, spin-polarised): 63 s on 4 vCPUs (AMD EPYC)."]}}